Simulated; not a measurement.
{"formula": "Li4Pu3AsS8", "space_group": "R-3m", "property": "electric field gradients and quadrupole couplings", "method": {"name": "r²SCAN", "program": "dft", "known_error": "In our tests on 74 crystals, none a known magnet or with a U, 83 quadrupole couplings lay typically 10% from the measured ones, but small ones can be far off, and in four salts with nearly degenerate d orbitals Fe's Mössbauer splittings were mostly 1.6 to 3 times too large."}, "notes": ["The gradients are for atoms at rest. Vzz is the tensor's principal value of largest size. A coupling is the size of eQVzz/h, for the isotope's tabulated quadrupole moment Q (Stone, IAEA, INDC(NDS)-0833, 2021). A site's number counts its element's sites in the structure's order.", "Spin–orbit coupling is left out, which can move the gradients at and beside Pu. In our tests it moved some heavy elements' by next to nothing, and Bi's in Bi₂Se₃ by over half.", "The gradients are those of the magnetic state, whose order, uneven filling of the orbitals or slight distortion can give a site a gradient or an asymmetry that the structure's symmetry forbids. Where it makes a site's atoms differ, the largest is given. An NQR line leaves out the hyperfine field of that order, which would split it.", "The remaining notes are on the crystal's structure and ground state.", "A partly filled 5f shell has several states in r²SCAN, and a calculation can end in one that is up to 0.1 eV per atom above the lowest, with another gap and another ranking of the magnetic orders.", "r²SCAN puts the filled 5f levels of plutonium too high and the empty ones too low, so the real gap may be much wider than r²SCAN's.", "With spin–orbit coupling a gap in r²SCAN is usually too narrow, so it needn't be nearer the real one than the gap without.", "r²SCAN can choose the wrong magnetic order, or give one to a crystal that really has none."], "caution": "Some of these results are doubtful; see the notes after them.", "structure": {"cell": {"a": 7.891, "c": 18.364}, "sites": [["Li", "3a", 0, 0, 0], ["Li", "9e", 0.5, 0, 0], ["Pu", "9d", 0.5, 0, 0.5], ["As", "3b", 0, 0, 0.5], ["S", "6c", 0, 0, 0.2518], ["S", "18h", 0.1583, 0.8417, 0.5822]], "relaxed_in": "r²SCAN", "starting_structure": "a calculated one from the Alexandria database"}, "values": {"sites": {"Li1": {"Vzz_1e21_V_per_m2": 0.024, "asymmetry": 0.0, "isotope": "7Li", "quadrupole_coupling_size_MHz": 0.023, "highest_NQR_line_MHz": 0.012}, "Li2": {"Vzz_1e21_V_per_m2": 0.02, "asymmetry": 0.94, "isotope": "7Li", "quadrupole_coupling_size_MHz": 0.019, "highest_NQR_line_MHz": 0.011}, "Pu": {"Vzz_1e21_V_per_m2": null}, "As": {"Vzz_1e21_V_per_m2": -3.31, "asymmetry": 0.0, "Vzz_axis": "along c", "isotope": "75As", "quadrupole_coupling_size_MHz": 24.9, "highest_NQR_line_MHz": 12.4}, "S1": {"Vzz_1e21_V_per_m2": 0.22, "asymmetry": 0.0, "isotope": "33S", "quadrupole_coupling_size_MHz": 0.371, "highest_NQR_line_MHz": 0.186}, "S2": {"Vzz_1e21_V_per_m2": 9.06, "asymmetry": 0.01, "isotope": "33S", "quadrupole_coupling_size_MHz": 15.2, "highest_NQR_line_MHz": 7.6}}}, "ground_state": {"method": "r²SCAN", "program": "dft", "energy_above_hull_meV_per_atom": 56, "magnetic_order": "ferromagnetic", "kind_of_order_is_decided_in_this_method": false}, "notes_on_the_results": {"notes": ["In 10²¹ V/m², Vzz comes out as +9.58 (asymmetry 0.82) at Pu. That isn't given as a value, since the f shell may be partly filled, and this calculation can't be relied on for which of its orbitals are filled.", "By Löwdin's projections, As's p orbital along the axis of Vzz holds 0.84 electrons, and the two across it 0.79 each on average. These counts move charge from anions to cations, so they compare only between sites with like neighbours, and to about 0.03 electron. In our tests an imbalance of under 0.2 electron followed the gradient poorly.", "Where the asymmetry is near 1, Vzz's sign and axis say little.", "The remaining notes are on the crystal's structure and ground state.", "The ground state's moments on plutonium are the spins alone, without the orbital moments that spin–orbit coupling brings. The real moments on plutonium, and their order, may be quite different, or they may vanish.", "The magnetic order is undecided, since the lowest states are too close to rank with confidence."]}, "run_times": {"this_property": ["r²SCAN single point with electric field gradients (16 atoms, 128 k-points, spin-polarised): 49 s on 16 vCPUs (Intel Xeon).", "r²SCAN single point (16 atoms, 128 k-points, spin-polarised): 22 s on 16 vCPUs (AMD EPYC).", "Together these used 19 vCPU-minutes."]}}